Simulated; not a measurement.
{"formula": "Nb2PS10", "space_group": "P2_12_12", "property": "piezoelectric response", "method": {"name": "r²SCAN+rVV10, from the Berry phases and stresses of strained cells, the Born charges and the vibrations at Γ, at 0 K, with the response to a field in r²SCAN", "program": "dft", "known_error": "In our tests of r²SCAN on three crystals like wurtzite, d₃₃ was 2 to 20% from the measured one, and a soft crystal's coefficients, or those whose electrons' and atoms' parts largely cancel, can be much further off."}, "notes": ["The coefficients are the independent ones of one domain, in Voigt's notation, with x along a and y in the plane of a and b. e is for a held strain, and d for a free crystal. Both change sign in the inverted crystal.", "The remaining notes are on the crystal's structure and ground state.", "The gap in r²SCAN+rVV10 is typically 20 to 30% too narrow, by our tests."], "caution": "Some of these results are doubtful; see the notes after them.", "structure": {"cell": {"a": 12.991, "b": 13.84, "c": 7.195}, "sites": [["Nb", "4c", 0.0827, 0.2457, 0.4394], ["Nb", "4c", 0.2093, 0.748, 0.4314], ["P", "4c", 0.0571, 0.6539, 0.1226], ["S", "4c", 0.0601, 0.6187, 0.3997], ["S", "4c", 0.0663, 0.8128, 0.6464], ["S", "4c", 0.0655, 0.8765, 0.3901], ["S", "4c", 0.0716, 0.5327, 0.9455], ["S", "4c", 0.0736, 0.2718, 0.0804], ["S", "4c", 0.1508, 0.357, 0.6815], ["S", "4c", 0.1704, 0.1074, 0.596], ["S", "4c", 0.1902, 0.7238, 0.0713], ["S", "4c", 0.2001, 0.3869, 0.4196], ["S", "4c", 0.2211, 0.1325, 0.3328]], "relaxed_in": "r²SCAN+rVV10", "starting_structure": "a measured one from the Crystallography Open Database"}, "values": {"largest_longitudinal_e_C_per_m2": 0.02, "largest_longitudinal_d_pC_per_N": 1.2, "largest_shear_d_pC_per_N": null, "size_of_hydrostatic_d_pC_per_N": 0.0, "largest_longitudinal_g_mV_m_per_N": 24.8, "largest_thickness_coupling_k2_percent": 0.0, "largest_shear_thickness_coupling_k2_percent": 0.1, "largest_clamped_film_e31f_C_per_m2": 0.03, "largest_harvesting_figure_GPa": 0.01, "e_C_per_m2": {"e14": -0.03, "e25": -0.01, "e36": -0.01}, "d_pC_per_N": null, "elastic_constants_GPa": {"C11": 93.9, "C12": 9.9, "C13": 12.0, "C22": 22.1, "C23": 3.2, "C33": 21.0, "C44": 5.9, "C55": 12.8, "C66": 11.7}}, "ground_state": {"method": "r²SCAN+rVV10", "program": "dft", "energy_above_hull_meV_per_atom": 0, "magnetic_order": "none"}, "notes_on_the_results": {"notes": ["Strain coefficients, for a free crystal, as calculated but too unsure to count: d₁₄ = −4.5, d₂₅ = −0.9 and d₃₆ = −1.0 pC/N.", "The longitudinal e is largest in size along (x, y, z) = (0.58, 0.58, 0.58), at −0.02 C/m². Of that, 0.00 comes from the electrons with the atoms held, and −0.02 from the atoms' shifts.", "A plate's most nearly longitudinal thickness vibration has a coupling k² of under 0.1%, however the plate is cut. A shear thickness vibration's k² is up to 0.1%, with the normal along (x, y, z) = (0.61, 0.00, 0.80). Its motion is along (x, y, z) = (0.00, 1.00, 0.00), with an e of 0.02 C/m² in size and a stiffness at zero field of 8.0 GPa. The static permittivity along that normal is 5.8.", "In a film that its substrate holds in the plane, the transverse coefficient e₃₁,f, which is the charge on its faces for a stretch in the plane, is up to 0.03 C/m² in size, with the film's normal along a. The harvesting figure e₃₁,f²/ε is under 0.1 GPa.", "The strain coefficients d are too unsure to count one by one, since together they would change by more than a quarter with C₁₁, C₂₂, … C₆₆ each 1 GPa stiffer and the vibrations stiffer by their likely error. Most of that change comes from the elastic constants. So stiffened, the largest shear coefficient would be 3.2 pC/N. The largest longitudinal d is less sensitive, and is 1.2 pC/N in size, with the field along (x, y, z) = (0.58, 0.58, 0.58). A plate's largest voltage coefficient g is less sensitive, and is 24.8 mV m/N in size, with the field along (x, y, z) = (0.52, 0.61, 0.60). The crystal isn't polar, so an equal pressure on all sides gives no polarisation.", "No total e here reaches 0.1 C/m², and two programs' values can differ by 0.02 C/m², so e and the figures that follow from it are rough.", "Those oversensitive figures came out as follows: the largest shear coefficient 4.5 pC/N."]}, "run_times": {"this_property": ["r²SCAN+rVV10 finite-difference Γ-point phonons with their ground state (52 atoms, 16 k-points): 20 min on 16 vCPUs (AMD EPYC).", "r²SCAN DFPT permittivity and Born charges with their ground state (52 atoms, 16 k-points, further k-points of its own for the field's response): 6 s on one H100 GPU.", "r²SCAN+rVV10 single point with Berry-phase polarisation, 7 runs (52 atoms, 45 k-points): 42 to 90 s each on 16 vCPUs (Intel Xeon), summing to 6.4 min.", "Together these used 7.0 vCPU-hours and 6 s of an H100."]}}